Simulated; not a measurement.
{"formula": "Y3Bi2Te", "space_group": "Immm", "property": "optical response and colour of a metal", "method": {"name": "r²SCAN+rVV10", "program": "dft", "known_error": "In our tests on 21 metals, its reflectance near 633 nm missed the measured one by 4 percentage points in the median, but by 19 to 28 in copper, TiN and AuAl₂, and in an earlier test by 38 in VN."}, "notes": ["The spectrum is that of independent particles, without local fields or spin–orbit coupling. The free electrons' damping isn't calculated, but taken as 0.1 eV. The transitions between bands are smeared by 0.1 eV, and their lifetimes, which would smooth peaks and dips, are left out.", "A reflectance is a flat surface's at normal incidence, and the colour is that of its mirror reflection in daylight. They and ε are means over polarisations. The film is free-standing and has that mean ε, and the sunlight is AM1.5G. The sphere is far smaller than the wavelength, and a value for a range is a mean over photon energy.", "The lowest plasmon is taken as the first energy at which ε₁ rises through zero with an ε₂ under 2, or under 5 if that zero is sharp. The strongest peak of energy loss can lie far higher."], "values": {"unscreened_plasma_energy_of_free_electrons_eV": 3.81, "least_unscreened_plasma_energy_over_polarisations_eV": 3.75, "polarisation_of_plasmon_and_onset": "none, as they are those of the mean ε", "lowest_plasmon_eV": 1.02, "interband_onset_eV": null, "width_of_clear_window_above_plasmon_eV": 0.01, "reflectance_percent": {"450 nm": 38, "550 nm": 37, "633 nm": 35, "650 nm": 34}, "permittivity_at_633_nm": {"ε1": 11, "ε2": 8.0}, "interband_ε2": {"0.5 eV": 1.4, "0.75 eV": 0.43, "1 eV": 0.81, "1.25 eV": 3.2, "1.5 eV": 4.6, "2 eV": 8.2, "3 eV": 11, "5 eV": 9.3}, "colour_CIELAB": {"L*": 67, "a*": -1, "b*": -2, "C*": 2}, "sunlight_absorbed_by_an_opaque_piece_percent": 62, "daylight_through_a_10_nm_film_percent": 39, "width_of_hyperbolic_range_eV": 0.0, "absorption_of_a_small_sphere_in_water_um2_per_um3": {"400 to 700 nm": 11, "700 to 1350 nm": 8.8}, "mean_interband_ε2_from_800_to_2500_nm": 1.9}, "structure": {"cell": {"a": 4.42, "b": 6.24, "c": 13.238}, "sites": [["Y", "2a", 0, 0, 0], ["Y", "4i", 0, 0, 0.331], ["Bi", "4j", 0.5, 0, 0.166], ["Te", "2d", 0.5, 0, 0.5]], "relaxed_in": "r²SCAN+rVV10", "starting_structure": "a calculated one from the Open Quantum Materials Database"}, "ground_state": {"method": "r²SCAN+rVV10", "program": "dft", "energy_above_hull_meV_per_atom": 0, "magnetic_order": "none"}, "notes_on_the_results": {"notes": ["The free electrons' plasma energy is 3.81 eV (3.7 along a, 3.9 along b and 3.8 along c). With the transitions between bands, the lowest plasmon lies at 1.02 eV, where the mean ε₁ rises through zero and ε₂, with the free electrons' part, is 2.3. With such a loss a zero counts only if its width is under a fifth of its energy, and this one's width is 0.13 eV, which depends on the assumed damping. By axis, the lowest plasmons are: 1.01 eV along a, 1.02 eV along b and 1.03 eV along c.", "Up to 8 eV, the mean ε₂ of the transitions between bands has a local peak of 11 at 3.9 eV. It is already over 1 at 0.3 eV, the lowest energy that is looked at, so no onset is given. But it falls under 1 higher up. Counting only energies below 5 eV, it stays there longest from 0.56 eV, and that stretch ends at 1.03 eV. It stays under 1 from the plasmon up to 1.03 eV, which is a clear window of 0.01 eV, less than the transitions are smeared by.", "Between 0.5 and 5 eV, a small sphere of it in water absorbs with its most prominent peak at 0.94 eV, where its cross-section for each volume is 42 μm² per μm³ and ε is −3.8 + 2.1i for the polarisation that absorbs most. By 5 eV that cross-section has risen further, to 52. The sphere's plasmon needs ε₁ near −3.5 and a small ε₂.", "From 4.52 eV to 4.80 eV, ε₁ is negative for one polarisation and positive for another, and that is the widest of several such stretches. But to count as hyperbolic it has to be larger in size than ε₂ in both, and no such range is 0.05 eV wide. Within that stretch it comes nearest at 4.71 eV, where ε is 0.75 + 11i along a, −0.64 + 9.5i along b and 0.20 + 10i along c."]}, "run_times": {"this_property": ["r²SCAN+rVV10 single point with independent-particle optics (6 atoms, 320 k-points, 65 empty bands, k·p interpolation between the k-points): 46 min on 4 vCPUs (Intel Xeon Platinum 8488C)."]}}